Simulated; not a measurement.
{"formula": "Ba2PbO4", "space_group": "I4/mmm", "property": "Seebeck coefficient against doping and temperature", "of": {"carriers": "electrons"}, "method": {"name": "Boltzmann equation at a constant relaxation time, on HSE06's bands with spin–orbit coupling, as our own script fitted them to its levels and r²SCAN's", "program": "The DFT code and BoltzTraP2 26.3.1", "known_error": "In our only tests with gaps over 1 eV in r²SCAN, on three oxides and TiCoSb, whose gaps reach 2.2 eV, it fell short of all 14 measured coefficients, typically by a third."}, "notes": ["BoltzTraP2 interpolated the bands from 366 k-points that symmetry leaves distinct, and misses further points near the edges by about 1 meV.", "Each mass is that of one parabolic band with as many electrons and the same conductivity or Seebeck coefficient.", "The values without an axis are for grains of all orientations side by side.", "While one sign of carrier conducts, the coefficient depends on how the relaxation time changes with energy, and not on its length. The second set of values has scattering in proportion to the density of states, which in doped crystals missed measurements by more, nearly always falling short, and sometimes had the wrong sign.", "Doping only moves the Fermi level in the static crystal's bands, which is crude at 10²¹ per cm³. Phonon drag and polarons are left out, and whether the crystal can be so doped or so heated isn't calculated.", "The remaining notes are on the crystal's structure and ground state.", "The gap in r²SCAN is typically 20 to 30% too narrow, by our tests."], "caution": "Some of these results are doubtful; see the notes after them.", "values": {"net_doping_per_cm3": [1e+18, 1e+19, 1e+20, 1e+21], "seebeck_coefficient_microvolt_per_K": {"300 K": [-384, -195, -61, null], "600 K": [-476, -281, -114, null], "900 K": [-534, -338, -160, null]}, "seebeck_coefficient_with_scattering_by_density_of_states_microvolt_per_K": {"300 K": [-334, -151, -34, null], "600 K": [-422, -229, -68, null], "900 K": [-473, -277, -100, null]}, "seebeck_coefficient_by_axis_microvolt_per_K": {"a": {"300 K": [-386, -198, -64, null], "600 K": [-482, -288, -122, null], "900 K": [-545, -349, -173, null]}, "c": {"300 K": [-380, -190, -52, null], "600 K": [-464, -268, -95, null], "900 K": [-509, -312, -126, null]}}, "conductivity_over_relaxation_time_1e18_per_ohm_m_s": {"300 K": [0.064, 0.63, 5.8, null], "600 K": [0.06, 0.6, 5.5, null], "900 K": [0.056, 0.56, 5.2, null]}, "conductivity_over_relaxation_time_by_axis_1e18_per_ohm_m_s": {"a": {"300 K": [0.062, 0.61, 5.9, null], "600 K": [0.06, 0.6, 5.8, null], "900 K": [0.059, 0.58, 5.7, null]}, "c": {"300 K": [0.068, 0.67, 5.5, null], "600 K": [0.061, 0.6, 5.0, null], "900 K": [0.052, 0.51, 4.3, null]}}, "fermi_level_above_the_conduction_band_bottom_eV": {"300 K": [-0.05, 0.02, 0.17, null], "600 K": [-0.16, -0.03, 0.15, null], "900 K": [-0.29, -0.1, 0.12, null]}, "conductivity_mass_in_electron_masses": {"300 K": [0.44, 0.45, 0.49, null], "600 K": [0.47, 0.47, 0.51, null], "900 K": [0.5, 0.5, 0.54, null]}, "seebeck_mass_in_electron_masses": {"300 K": [0.43, 0.43, 0.44, null], "600 K": [0.44, 0.44, 0.46, null], "900 K": [0.46, 0.46, 0.48, null]}, "highest_power_factor_over_relaxation_time_1e10_W_per_m_K2_s": {"300 K": 2.6, "600 K": 7.3, "900 K": 14}, "doping_at_that_power_factor_per_cm3": {"300 K": 2e+19, "600 K": 7e+19, "900 K": 6e+20}, "seebeck_coefficient_at_that_power_factor_microvolt_per_K": {"300 K": -133, "600 K": -132, "900 K": -78}, "with_a_coefficient_of_at_least_100_microvolt_per_K": {"highest_power_factor_over_relaxation_time_1e10_W_per_m_K2_s": {"900 K": 14}, "doping_at_that_power_factor_per_cm3": {"900 K": 3e+20}, "seebeck_coefficient_at_that_power_factor_microvolt_per_K": {"900 K": -100}}, "gap_of_these_bands_eV": 2.42}, "structure": {"cell": {"a": 4.328, "c": 13.273}, "sites": [["Ba", "4e", 0, 0, 0.3555], ["Pb", "2a", 0, 0, 0], ["O", "4c", 0, 0.5, 0], ["O", "4e", 0, 0, 0.1625]], "relaxed_in": "r²SCAN", "starting_structure": "a measured one from the Crystallography Open Database"}, "ground_state": {"method": "r²SCAN", "program": "dft", "energy_above_hull_meV_per_atom": 0, "magnetic_order": "none"}, "notes_on_the_results": {"notes": ["The bands are r²SCAN's, corrected by a fit to HSE06's own levels at 61 k-points. Near the edges the fit misses a point that is left out of it by about 14 meV, on average.", "The bands have a gap of 2.42 eV, against a gap of 1.75 eV in r²SCAN with spin–orbit coupling.", "Within 0.3 eV of their bottom, the conduction bands have minima at Γ (one valley). Near the valence band's top the fit misses one of HSE06's own levels by 90 meV.", "A null Seebeck coefficient at one doping is where the Fermi level would lie over 0.5 eV beyond the gap, which wasn't calculated.", "The highest power factor is sought among the dopings of 10¹⁷ to 10²¹ per cm³ that give the coefficient the carriers' own sign, and leave the Fermi level within 0.5 eV of the gap. At 900 K its coefficient is under 100 μV/K in size, so the carriers' own conduction of heat would leave a poor thermoelectric.", "The remaining notes are on the crystal's structure and ground state.", "Learned potentials relaxed some other structures of this formula and put them higher, and DFT didn't calculate them, so one may still be lower."]}, "run_times": {"this_property": ["r²SCAN+SOC single point with band energies, 3 runs (7 atoms, 72 k-points): from 7 s (bands at 38 k-points) to 17 s (bands at 133 k-points) on 16 vCPUs, summing to 35 s.", "r²SCAN+SOC single point with band energies, 3 runs (7 atoms, 72 k-points): from 11 s (bands at 12 k-points) to 14 s (bands at 34 k-points) on 4 vCPUs (Intel Xeon 6975P-C), summing to 38 s.", "Gaussian-process model of a hybrid's correction to the bands, 4 runs: 1 to 2 s each on 4 vCPUs, summing to 6 s.", "HSE06+SOC single point with band energies, 3 runs (7 atoms, 75 k-points, light settings): from 34 s (bands at 19 k-points) to 67 s (bands at 15 k-points) on 16 vCPUs, summing to 2.3 min.", "BoltzTraP2, band interpolation and Boltzmann transport (7 atoms, 8 bands, 366 irreducible k-points): 5 s on 4 vCPUs (AMD EPYC).", "BoltzTraP2, band interpolation and search for valleys (7 atoms, 8 bands, 366 irreducible k-points): 3 s on 4 vCPUs (AMD EPYC).", "Together these used 50 vCPU-minutes."]}}